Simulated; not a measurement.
{"material": "amorphous Hf₅₀Pb₅₀ oxide", "family": "optical oxide films and glasses", "design": {"base": "Pb", "second": "Hf", "second_percent": 50, "third": null, "third_percent": 0, "fourth": null, "fourth_percent": 0}, "nominal_atomic_percent": {"Hf": 20.0, "O": 60.0, "Pb": 20.0}, "method": "One cell of this glass, which learned potentials quenched from the melt and DFT then relaxed. One cell's values scatter about the glass's. Springs kept the hot anions from pairing. So fast a quench leaves more disorder than a real glass has, and the composition may really crystallise or unmix. VASP then calculated the cells in r²SCAN+rVV10 at one k-point, without spin. A cell counts as relaxed if no force is over 0.15 eV/Å. A learned potential proposes how the ions follow a strain or a field, and directions in which it slides are pinned. That can leave one cell's modulus a fifth too high. The moduli are Voigt's averages, an upper bound. Neighbours are counted within 1.32 times the cation's usual distance to its three nearest anions, and their means are over the cations. The mean bond length averages each kind of bond's median. The formation energy is from the elements' crystals and molecules, whose runs had their own cutoff and k-meshes, with no correction. The electrons' responses are plain r²SCAN's. The spectrum is of independent electrons on a finer mesh, with the empty bands raised by HSE06's shift. Tauc's line is fitted where α is 30,000 to 200,000 per cm, and no gap is given where it ends well below the cells' lowest transitions. The index is at 633 nm, from ε∞ in a finite field, with that spectrum's dispersion.", "check_against_measurements": {"summary": "Against measurements on dense films and bulk glasses of oxides and oxynitrides, this method's mean error, and its root-mean-square error in a change, were: density 1% low and 5% (45 cases); Young's modulus 18% low and 21% (29 cases); index 1% high and 3% (34 cases); dielectric constant κ 3% low and 37% (76 cases); Tauc gap 13% low and 23% (31 cases, and 1 with no value). Over amorphous materials of all sorts, they were 1% high and 2% for 50 bond lengths, and 1% high and 13% for 53 coordination numbers. No formation energy or thermal conductivity was compared.", "properties": {"density": {"bar": "met", "least_change_taken_as_resolved": "12%"}, "Young's modulus": {"bar": "missed, with an error in a change of 21% (23% among films), against a bar of 11% and 64% for predicting no change", "least_change_taken_as_resolved": "26%"}, "refractive index": {"bar": "missed, with an error in a change of 4.1% among films, against a bar of 3.5% and 19% for predicting no change", "least_change_taken_as_resolved": "7%"}, "dielectric constant κ": {"bar": "missed, with an error in a change of 37% (45% among films), against a bar of 15% and 90% for predicting no change", "least_change_taken_as_resolved": "57%"}, "Tauc gap": {"bar": "missed, with an error in a change of 23%, against a bar of 9% and 39% for predicting no change", "least_change_taken_as_resolved": "26%"}, "mean bond length": {"bar": "missed, with an error in a change of 2.7% among films, against a bar of 2% and 22% for predicting no change", "least_change_taken_as_resolved": "4%"}, "mean coordination number": {"bar": "missed, with an error in a change of 13% (15% among films), against a bar of 10% and 69% for predicting no change", "least_change_taken_as_resolved": "17%"}}}, "atoms_in_the_cell": {"Hf": 20, "O": 60, "Pb": 20}, "density_g_per_cm3": 8.569, "youngs_modulus_gpa": 57.293, "mean_coordination": 5.175, "mean_bond_length_angstrom": 2.227, "formation_energy_ev_per_atom": -2.677, "bulk_modulus_gpa": 48.118, "shear_modulus_gpa": 22.009, "failures": [], "structure_from_the_learned_potential": {"cubic_cell_side_angstrom": 11.941, "positions_angstrom": {"Hf": [[11.765, 6.206, 0.449], [0.699, 3.18, 1.206], [8.122, 6.756, 8.662], [10.794, 9.84, 1.248], [6.46, 4.282, 2.946], [0.883, 0.314, 3.193], [3.061, 8.202, 8.269], [9.577, 8.122, 6.219], [7.537, 3.461, 8.951], [3.266, 1.035, 0.789], [5.729, 8.168, 10.118], [5.337, 2.766, 6.296], [4.422, 5.28, 8.249], [6.481, 1.731, 0.104], [9.594, 10.807, 4.464], [2.139, 6.117, 10.458], [3.387, 0.251, 6.116], [9.575, 1.265, 11.511], [0.474, 0.022, 11.35], [2.882, 2.494, 9.27]], "O": [[2.28, 6.242, 8.249], [4.246, 6.795, 9.955], [0.547, 10.437, 2.343], [3.79, 1.901, 10.972], [1.359, 3.128, 7.923], [1.4, 5.317, 5.263], [7.77, 0.077, 11.235], [9.45, 9.9, 2.756], [10.909, 9.594, 5.641], [2.863, 0.633, 8.007], [8.386, 0.49, 4.327], [2.766, 2.987, 1.396], [7.833, 6.997, 6.663], [6.798, 5.858, 4.343], [1.645, 9.202, 7.361], [10.003, 5.433, 11.839], [5.81, 3.211, 1.299], [7.378, 7.044, 10.595], [3.016, 0.169, 2.72], [3.491, 2.122, 5.47], [11.235, 7.856, 1.385], [8.556, 4.304, 3.242], [0.124, 6.594, 10.292], [0.089, 4.97, 2.1], [5.651, 9.569, 11.459], [8.269, 1.929, 1.053], [9.826, 7.787, 8.177], [11.03, 0.162, 4.075], [6.9, 5.825, 1.564], [4.49, 4.905, 3.065], [10.693, 11.884, 0.74], [6.241, 2.788, 4.368], [1.588, 11.862, 5.131], [1.051, 4.526, 11.571], [7.198, 2.894, 7.125], [1.159, 1.046, 1.017], [4.487, 3.096, 8.12], [5.443, 0.666, 6.222], [0.502, 2.348, 3.105], [4.562, 7.191, 7.274], [10.168, 6.621, 5.042], [8.323, 9.554, 5.575], [2.142, 8.3, 10.084], [2.621, 11.413, 11.489], [10.705, 0.108, 10.119], [1.922, 6.811, 0.418], [1.173, 1.386, 9.998], [8.976, 4.946, 8.787], [9.216, 9.609, 11.783], [9.08, 2.485, 9.946], [11.015, 2.583, 0.146], [7.047, 8.627, 8.665], [3.186, 4.446, 9.812], [4.661, 4.742, 6.191], [6.381, 2.613, 10.319], [4.517, 9.445, 8.877], [5.217, 0.355, 0.829], [3.929, 10.402, 5.268], [6.389, 5.264, 8.691], [0.274, 9.918, 11.514]], "Pb": [[0.416, 1.075, 7.908], [8.41, 4.861, 5.664], [2.488, 3.608, 4.094], [4.146, 10.297, 3.133], [11.885, 8.702, 9.438], [4.661, 6.452, 4.79], [7.775, 5.07, 11.655], [0.243, 6.552, 3.832], [10.901, 4.06, 10.085], [4.075, 4.68, 0.786], [2.231, 9.104, 0.442], [4.547, 11.419, 10.092], [6.275, 0.579, 4.096], [6.156, 8.99, 6.654], [9.67, 2.173, 3.032], [8.95, 10.521, 9.777], [1.219, 9.536, 5.236], [8.608, 6.616, 2.779], [0.544, 5.127, 7.258], [7.316, 10.328, 0.875]]}}, "structure_relaxed_by_dft": {"cubic_cell_side_angstrom": 11.89, "positions_angstrom": {"Hf": [[11.692, 6.178, 0.435], [0.69, 3.164, 1.195], [8.09, 6.72, 8.633], [10.731, 9.784, 1.237], [6.404, 4.282, 2.942], [0.878, 0.318, 3.18], [3.054, 8.173, 8.223], [9.534, 8.088, 6.2], [7.512, 3.434, 8.9], [3.258, 1.024, 0.813], [5.705, 8.143, 10.089], [5.317, 2.736, 6.261], [4.41, 5.252, 8.211], [6.434, 1.713, 0.087], [9.554, 10.759, 4.457], [2.138, 6.1, 10.421], [3.377, 0.214, 6.127], [9.52, 1.244, 11.444], [0.472, 0.015, 11.309], [2.886, 2.494, 9.251]], "O": [[2.283, 6.207, 8.21], [4.229, 6.77, 9.909], [0.543, 10.383, 2.321], [3.816, 1.898, 10.954], [1.377, 3.112, 7.891], [1.429, 5.338, 5.235], [7.712, 0.077, 11.171], [9.391, 9.854, 2.746], [10.873, 9.534, 5.601], [2.894, 0.593, 8.037], [8.344, 0.495, 4.327], [2.766, 2.972, 1.409], [7.799, 6.97, 6.636], [6.758, 5.859, 4.331], [1.644, 9.175, 7.312], [9.951, 5.391, 11.741], [5.798, 3.21, 1.282], [7.346, 7.011, 10.56], [2.999, 0.142, 2.722], [3.479, 2.074, 5.458], [11.145, 7.806, 1.394], [8.498, 4.311, 3.208], [0.122, 6.569, 10.235], [0.054, 4.937, 2.075], [5.609, 9.515, 11.446], [8.227, 1.909, 1.04], [9.802, 7.751, 8.153], [10.985, 0.168, 4.059], [6.826, 5.824, 1.545], [4.445, 4.902, 3.054], [10.644, 11.833, 0.733], [6.189, 2.77, 4.33], [1.582, 11.802, 5.13], [1.07, 4.51, 11.521], [7.188, 2.87, 7.064], [1.154, 1.041, 1.03], [4.482, 3.077, 8.09], [5.428, 0.635, 6.227], [0.507, 2.352, 3.106], [4.565, 7.154, 7.242], [10.121, 6.59, 5.009], [8.282, 9.534, 5.578], [2.146, 8.278, 10.037], [2.61, 11.368, 11.432], [10.68, 0.098, 10.059], [1.89, 6.807, 0.437], [1.18, 1.405, 9.98], [8.96, 4.918, 8.734], [9.167, 9.564, 11.718], [9.049, 2.445, 9.862], [10.969, 2.556, 0.126], [7.043, 8.611, 8.641], [3.188, 4.427, 9.784], [4.629, 4.71, 6.155], [6.346, 2.578, 10.24], [4.52, 9.411, 8.82], [5.201, 0.343, 0.883], [3.899, 10.318, 5.274], [6.38, 5.243, 8.651], [0.282, 9.858, 11.481]], "Pb": [[0.402, 1.063, 7.899], [8.41, 4.83, 5.631], [2.492, 3.597, 4.079], [4.17, 10.223, 3.112], [11.835, 8.698, 9.378], [4.605, 6.464, 4.796], [7.725, 5.033, 11.612], [0.236, 6.547, 3.785], [10.864, 4.033, 10.007], [4.059, 4.682, 0.767], [2.263, 9.082, 0.468], [4.508, 11.408, 9.998], [6.239, 0.544, 4.078], [6.129, 8.993, 6.617], [9.612, 2.177, 3.02], [8.872, 10.455, 9.695], [1.243, 9.495, 5.162], [8.499, 6.669, 2.794], [0.539, 5.116, 7.212], [7.259, 10.293, 0.906]]}}, "run_times": ["melt and quench on the learned potential PET-MAD-S 1.6 (with VASP's single points, to correct its pressure), 6 runs (100 atoms): 7,382 to 7,912 s each on 4 vCPUs (AMD EPYC).", "r²SCAN+rVV10 relaxation in VASP, 6 runs (100 atoms): 523 to 1,856 s each on 16 vCPUs (AMD EPYC, Intel Xeon).", "r²SCAN response to a field in VASP, 3 runs (100 atoms): 1,383 to 3,286 s each on 16 vCPUs (AMD EPYC, Intel Xeon).", "r²SCAN response to a field in VASP (again, by damped steps, as the Born charges had missed their sum rule), 3 runs (100 atoms): 2,037 to 3,852 s each on 16 vCPUs (AMD EPYC, Intel Xeon).", "r²SCAN+rVV10 force constants in VASP, 3 runs (100 atoms): 694 to 1,022 s each on 16 vCPUs (AMD EPYC, Intel Xeon).", "r²SCAN+rVV10 elastic constants in VASP, 6 runs (100 atoms): 1,235 to 2,262 s each on 16 vCPUs (AMD EPYC, Intel Xeon).", "HSE06 levels in VASP, 4 runs (100 atoms): 283 to 528 s each on 16 vCPUs (AMD EPYC, Intel Xeon).", "r²SCAN optical spectrum in VASP, 4 runs (100 atoms): 834 to 1,306 s each on 16 vCPUs (AMD EPYC, Intel Xeon).", "r²SCAN response to a field in VASP, with no result: 24,951 s on 16 vCPUs (AMD EPYC)."]}